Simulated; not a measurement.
{"formula": "MnRuAl2", "space_group": "P4/mmm", "property": "Bader charges", "method": {"name": "r²SCAN, with Bader's analysis of the density", "program": "our DFT code", "known_error": "In our tests on over 100 crystals, our DFT code's and VASP's mean charges of an element differed by 0.01 e in the median, and by about 0.3 e at most, in perchlorates, where our DFT code's match a calculation with all the electrons."}, "notes": ["A Bader charge is not an oxidation state: in a salt it's usually smaller, and in an alloy it also counts how the atoms share the space.", "Our own script averages the atoms' charges, and gives any maximum of the density on a bond between two like atoms of a non-metal or metalloid to those atoms.", "Electrons between the atoms, as in an electride, count as an atom's unless the density has a maximum there.", "The remaining notes are on the crystal's structure and ground state.", "r²SCAN can give a metal moments that are too large, or that the real one lacks, and can choose the wrong order."], "caution": "The crystal's structure or ground state is in some doubt; see the notes after the results.", "values": {"mean_charges_e": {"Mn": -0.38, "Ru": -2.67, "Al": 1.52}, "mean_basin_volumes_Å3": {"Mn": 15.5, "Ru": 24.1, "Al": 7.5}}, "structure": {"cell": {"a": 3.09, "c": 5.725}, "sites": [["Mn", "1a", 0, 0, 0], ["Ru", "1b", 0, 0, 0.5], ["Al", "2h", 0.5, 0.5, 0.261]], "relaxed_in": "r²SCAN", "starting_structure": "a calculated one from the Alexandria database"}, "ground_state": {"method": "r²SCAN", "program": "our DFT code", "energy_above_hull_meV_per_atom": 8, "magnetic_order": "antiferromagnetic"}, "notes_on_the_results": {"notes": ["The remaining notes are on the crystal's structure and ground state.", "In its magnetic order, a distortion strains the crystal by up to 0.5%, which is averaged out in the structure that is given."]}, "run_times": {"this_property": ["Our DFT code, r²SCAN single point with Bader charges (8 atoms, 792 k-points, spin-polarised): 20 s on 16 vCPUs (AMD EPYC)."]}}